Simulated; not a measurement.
{"material": "amorphous SiO₂/largely crystalline HfO₂ with an oxide layer of 75% Sc and 25% In", "family": "dipole layers between amorphous silica and largely crystalline hafnia", "design": {"dopant": "Sc", "codopant": "In", "share": 25}, "added_cations_1e14_per_cm2": {"In": 1.81, "Sc": 5.44}, "method": "Learned potentials made this structure. NEP89 quenched the two films, and PET-MAD relaxed them, and then, with every mass set to 25 u, melted the middle of the stack at 5000 K, held it at 3200 K for 4.5 ps, cooled it to 1400 K in 9 ps and then to 100 K, and relaxed it. r²SCAN at 500 eV (PAW, Γ point, dipole correction) then relaxed it for up to 12 steps, towards 0.12 eV/Å. Atoms tagged 0 stayed where the potentials put them, and those tagged 2 moved as one body. The undoped stacks' and crystalline oxides' values were calculated beforehand in the DFT code, with the same PAW files. A threshold shift is the vacuum step of a blank, which is the same stack with a layer of HfO₂, less this stack's.", "check_against_measurements": "This method missed its check: for six elements, differences between mean shifts were 0.32 V off, where 0.25 was allowed and predicting no change gives 0.44. That supports a large change's direction, and not its size. The other quantities are unchecked. No measured shift was compared for In. Measured with Sc alone, in other stacks: −0.05 V for a whole film of its oxide, with fixed charge taken out (Adachi et al., ECS Transactions 11(4), 157, 2007).", "limits": "There is no silicon channel, gate metal or fixed charge, and the layer was put at the interface by hand. The potentials have no explicit long-range electrostatics. PET-MAD's energies favour large dipoles more than r²SCAN's do, so it probably exaggerates differences between layers. The slab's free faces can set its gap. The melt's height is fixed by an assumed volume for each oxide, which the added thickness mostly repeats.", "note": "This is one small glass. Its step scatters from glass to glass by 0.6 to 1.2 V, depending on the layer, so only the mean of many is a prediction. A state's shares are as the DFT code divides it among the atoms, and another division would give other shares.", "zero_of_the_shifts": "The blank only adds HfO₂ to HfO₂, which should shift nothing, yet its vacuum step lies 0.26 ± 0.05 V from that of the stack with no layer, for an unknown cause. So the zero of these shifts is unsure by about that much, and those from the blank were mostly more negative than the measured ones. This layer's mean shift is negative from the blank and positive from the stack with no layer, so the calculation doesn't show which way it moves a threshold.", "threshold_shift_of_all_cells_V": {"mean": -0.006, "standard_error": 0.071, "cells": 124, "mean_from_the_stack_with_no_layer": 0.261}, "r2SCAN": {"vacuum_step_hafnia_less_silica_eV": -2.7, "slab_gap_eV": 3.801, "highest_filled_state_shares": {"O": 0.93, "Si": 0.02, "Hf": 0.01, "Sc": 0.04, "In": 0.0}, "lowest_empty_state_shares": {"O": 0.42, "Si": 0.0, "Hf": 0.49, "Sc": 0.01, "In": 0.07}, "threshold_shift_V": 1.471, "largest_force_left_eV_per_angstrom": 0.065, "dopants": {"In": {"effective_coordination_number": 5.08, "oxygen_bond_angstrom": 2.128, "share_of_its_oxygens_on_Si": 0.09, "share_of_its_oxygens_on_Hf": 0.91}, "Sc": {"effective_coordination_number": 4.61, "oxygen_bond_angstrom": 2.046, "share_of_its_oxygens_on_Si": 0.22, "share_of_its_oxygens_on_Hf": 0.74}}, "Si_O_Si_bridges": 45, "oxygens_on_one_Si": 6, "O_O_bonds": 0}, "structure_from_the_learned_potentials": {"cell_angstrom": [10.5, 10.5, 29.0], "elements": "O Si O O Si Si O O O O O Si O Si O Si O O Si O O O O Si Si O Si O Si O Si O O O Si Si O O Si O O O Si O Si O Si Si Si O O O Si Si O O O Si O O O O O O O Si O O O O O O O O O Hf Hf O O O O O O O O Hf O O O O O O O Hf O O O O O O Hf Hf O O O O Hf O Hf Hf O O O Hf Hf O O O O Hf O O O Hf O Hf O O O Hf Hf Hf O Hf O Hf O Hf Hf Hf Hf O O Hf Sc O O O O In Sc In O Sc O O Sc O O Sc O O Sc O", "tags": "10000011001001100010110110111100101010111001000100110000111000100000101021221112222212211222121221111221111112211112122111212222222222111122111111111111111111111111", "positions_angstrom": [[8.361, 9.479, 9.74], [5.124, 1.172, 6.338], [5.323, 3.706, 8.676], [8.865, 1.651, 6.041], [7.66, 2.62, 6.56], [10.136, 1.412, 7.011], [9.11, 0.028, 12.819], [3.926, 0.477, 10.504], [8.237, 4.099, 6.307], [4.528, 6.225, 8.682], [1.106, 0.636, 12.424], [8.641, 9.618, 8.168], [7.549, 8.554, 5.316], [8.123, 6.844, 12.857], [3.61, 1.514, 18.46], [0.167, 6.698, 8.702], [8.772, 8.165, 7.466], [3.753, 8.69, 9.143], [2.99, 10.055, 9.54], [9.89, 0.076, 7.889], [9.622, 4.198, 10.212], [5.142, 1.311, 12.8], [0.75, 8.021, 7.906], [9.744, 9.169, 13.536], [1.579, 9.593, 12.035], [2.434, 0.303, 8.202], [7.168, 8.839, 10.633], [7.878, 7.924, 11.718], [2.205, 3.898, 11.096], [3.374, 4.434, 10.122], [5.025, 7.752, 8.726], [9.002, 6.321, 5.497], [6.137, 1.841, 10.405], [10.246, 2.674, 8.04], [10.077, 1.271, 12.254], [6.013, 2.256, 8.873], [2.694, 3.251, 12.477], [3.163, 4.462, 7.278], [10.316, 2.806, 9.718], [1.184, 5.104, 11.55], [6.24, 9.928, 11.34], [3.552, 1.296, 5.958], [1.809, 5.321, 6.976], [0.336, 8.621, 12.482], [9.44, 5.14, 6.526], [1.423, 5.681, 8.529], [2.34, 0.419, 6.592], [10.172, 5.443, 11.118], [8.935, 7.883, 5.857], [7.305, 10.165, 7.443], [1.724, 9.568, 10.427], [10.261, 2.56, 13.198], [4.047, 4.688, 8.67], [1.264, 8.144, 6.357], [5.156, 1.198, 7.976], [0.493, 4.634, 6.256], [6.242, 7.865, 9.753], [5.317, 0.754, 11.314], [9.694, 1.614, 10.684], [9.471, 5.82, 8.003], [0.996, 1.225, 6.186], [10.416, 8.448, 5.453], [9.189, 5.732, 12.364], [2.024, 6.709, 6.11], [6.22, 2.295, 5.848], [6.49, 9.203, 6.395], [7.465, 2.416, 8.164], [5.609, 8.139, 7.25], [10.23, 6.83, 10.232], [2.268, 9.375, 6.069], [1.381, 2.86, 10.129], [5.518, 10.246, 5.66], [4.42, 5.061, 23.634], [0.328, 5.102, 20.036], [6.905, 10.31, 21.866], [8.38, 3.311, 23.253], [9.675, 6.787, 19.596], [4.868, 3.6, 15.082], [0.249, 9.907, 17.803], [1.655, 3.307, 21.867], [4.422, 8.559, 23.63], [6.902, 3.312, 21.871], [9.627, 3.319, 21.666], [4.423, 1.56, 23.631], [0.45, 8.452, 19.985], [5.79, 5.061, 22.161], [4.38, 10.312, 21.674], [5.459, 1.344, 16.284], [2.929, 3.893, 18.125], [1.655, 6.807, 21.87], [1.98, 1.555, 23.681], [9.675, 1.562, 23.619], [0.065, 3.829, 17.81], [0.541, 5.058, 22.152], [5.602, 8.472, 20.073], [7.234, 8.562, 23.682], [1.979, 5.055, 23.682], [8.399, 0.518, 18.264], [2.672, 6.474, 18.252], [5.909, 10.029, 18.003], [1.477, 5.027, 17.169], [0.544, 8.556, 22.15], [4.376, 6.813, 21.675], [5.273, 5.066, 19.948], [8.46, 8.628, 19.821], [7.932, 8.721, 16.652], [9.392, 0.166, 16.324], [7.505, 5.33, 16.371], [3.713, 2.629, 16.43], [0.545, 1.557, 22.15], [7.235, 1.56, 23.681], [5.027, 9.232, 14.77], [6.828, 6.186, 13.485], [7.017, 8.399, 18.515], [4.249, 3.19, 19.479], [1.98, 8.558, 23.681], [2.845, 9.253, 12.91], [6.904, 6.81, 21.871], [1.657, 10.308, 21.864], [9.101, 3.635, 16.082], [10.349, 9.553, 14.984], [2.152, 3.899, 15.655], [9.673, 5.063, 23.627], [9.629, 3.463, 19.521], [9.675, 8.559, 23.622], [8.381, 6.809, 23.254], [4.375, 3.316, 21.676], [9.627, 6.811, 21.665], [7.233, 5.06, 23.684], [3.125, 3.306, 23.26], [8.381, 10.309, 23.251], [5.792, 1.56, 22.159], [9.63, 10.311, 21.665], [3.127, 10.306, 23.257], [8.235, 6.707, 18.186], [6.874, 5.039, 18.382], [5.703, 1.652, 19.983], [4.225, 6.951, 19.49], [3.127, 6.806, 23.26], [5.793, 8.561, 22.159], [9.764, 10.246, 19.532], [3.159, 8.744, 19.289], [8.097, 3.204, 17.958], [1.684, 8.379, 17.941], [6.271, 9.86, 15.955], [8.84, 7.825, 14.019], [10.496, 1.616, 19.995], [7.718, 0.567, 15.277], [8.231, 4.953, 19.868], [6.255, 1.89, 14.348], [3.206, 9.803, 14.749], [4.392, 10.367, 19.487], [10.089, 1.94, 15.954], [6.594, 1.596, 18.038], [2.812, 1.346, 15.175], [0.2, 6.908, 17.666], [6.331, 4.88, 14.811], [7.659, 3.394, 14.645], [2.486, 8.758, 16.285], [1.65, 2.613, 13.972], [5.686, 6.818, 18.099], [5.54, 3.457, 17.946], [9.023, 6.909, 16.251], [10.17, 5.282, 15.716]]}, "structure_after_r2SCAN": {"cell_angstrom": [10.5, 10.5, 29.0], "elements": "O Si O O Si Si O O O O O Si O Si O Si O O Si O O O O Si Si O Si O Si O Si O O O Si Si O O Si O O O Si O Si O Si Si Si O O O Si Si O O O Si O O O O O O O Si O O O O O O O O O Hf Hf O O O O O O O O Hf O O O O O O O Hf O O O O O O Hf Hf O O O O Hf O Hf Hf O O O Hf Hf O O O O Hf O O O Hf O Hf O O O Hf Hf Hf O Hf O Hf O Hf Hf Hf Hf O O Hf Sc O O O O In Sc In O Sc O O Sc O O Sc O O Sc O", "tags": "10000011001001100010110110111100101010111001000100110000111000100000101021221112222212211222121221111221111112211112122111212222222222111122111111111111111111111111", "positions_angstrom": [[8.361, 9.49, 9.74], [5.124, 1.172, 6.338], [5.323, 3.706, 8.676], [8.865, 1.651, 6.041], [7.66, 2.62, 6.56], [10.136, 1.412, 7.011], [9.071, 0.005, 12.763], [3.896, 0.471, 10.495], [8.237, 4.099, 6.307], [4.528, 6.225, 8.682], [1.058, 0.613, 12.411], [8.641, 9.618, 8.168], [7.549, 8.554, 5.316], [8.123, 6.842, 12.816], [3.592, 1.524, 18.337], [0.167, 6.698, 8.702], [8.772, 8.165, 7.466], [3.753, 8.69, 9.143], [2.975, 10.044, 9.525], [9.89, 0.076, 7.889], [9.612, 4.186, 10.209], [5.088, 1.258, 12.79], [0.75, 8.021, 7.906], [9.721, 9.162, 13.483], [1.549, 9.58, 11.988], [2.434, 0.303, 8.202], [7.164, 8.844, 10.614], [7.897, 7.944, 11.702], [2.195, 3.877, 11.074], [3.368, 4.43, 10.12], [5.025, 7.752, 8.726], [9.002, 6.321, 5.497], [6.113, 1.84, 10.409], [10.246, 2.674, 8.04], [10.032, 1.253, 12.204], [6.013, 2.256, 8.873], [2.674, 3.19, 12.438], [3.163, 4.462, 7.278], [10.306, 2.8, 9.7], [1.176, 5.074, 11.557], [6.224, 9.922, 11.32], [3.552, 1.296, 5.958], [1.809, 5.321, 6.976], [0.316, 8.601, 12.448], [9.44, 5.14, 6.526], [1.423, 5.681, 8.529], [2.34, 0.419, 6.592], [10.173, 5.428, 11.105], [8.935, 7.883, 5.857], [7.305, 10.165, 7.443], [1.687, 9.57, 10.386], [10.202, 2.544, 13.144], [4.047, 4.688, 8.67], [1.264, 8.144, 6.357], [5.156, 1.198, 7.976], [0.493, 4.634, 6.256], [6.246, 7.855, 9.751], [5.288, 0.737, 11.292], [9.674, 1.596, 10.64], [9.471, 5.82, 8.003], [0.996, 1.225, 6.186], [10.416, 8.448, 5.453], [9.183, 5.722, 12.348], [2.024, 6.709, 6.11], [6.22, 2.295, 5.848], [6.49, 9.203, 6.395], [7.465, 2.416, 8.164], [5.609, 8.139, 7.25], [10.239, 6.82, 10.234], [2.268, 9.375, 6.069], [1.368, 2.847, 10.112], [5.518, 10.246, 5.66], [4.366, 5.076, 23.528], [0.288, 5.111, 19.94], [6.851, 10.325, 21.76], [8.326, 3.325, 23.147], [9.659, 6.805, 19.485], [4.838, 3.601, 15.01], [0.239, 9.933, 17.716], [1.601, 3.322, 21.762], [4.368, 8.574, 23.525], [6.848, 3.326, 21.765], [9.573, 3.334, 21.56], [4.369, 1.575, 23.525], [0.423, 8.463, 19.891], [5.736, 5.076, 22.055], [4.326, 10.327, 21.568], [5.425, 1.341, 16.191], [2.877, 3.896, 18.039], [1.601, 6.822, 21.764], [1.926, 1.57, 23.575], [9.621, 1.577, 23.514], [0.024, 3.875, 17.705], [0.487, 5.072, 22.047], [5.571, 8.48, 19.968], [7.18, 8.576, 23.576], [1.926, 5.07, 23.577], [8.388, 0.562, 18.186], [2.65, 6.485, 18.146], [5.901, 10.037, 17.906], [1.46, 5.04, 17.051], [0.49, 8.571, 22.044], [4.322, 6.827, 21.569], [5.241, 5.078, 19.848], [8.44, 8.645, 19.708], [7.927, 8.746, 16.574], [9.38, 0.198, 16.245], [7.486, 5.352, 16.268], [3.662, 2.613, 16.333], [0.491, 1.571, 22.044], [7.181, 1.574, 23.575], [5.001, 9.181, 14.728], [6.811, 6.208, 13.427], [6.994, 8.394, 18.414], [4.208, 3.209, 19.369], [1.926, 8.573, 23.575], [2.833, 9.23, 12.829], [6.85, 6.825, 21.765], [1.603, 10.323, 21.759], [9.081, 3.652, 15.96], [10.331, 9.577, 14.919], [2.11, 3.878, 15.564], [9.619, 5.077, 23.521], [9.596, 3.471, 19.401], [9.621, 8.574, 23.516], [8.327, 6.823, 23.148], [4.321, 3.33, 21.57], [9.574, 6.826, 21.56], [7.179, 5.075, 23.578], [3.072, 3.321, 23.154], [8.327, 10.324, 23.145], [5.738, 1.574, 22.053], [9.577, 10.326, 21.56], [3.073, 10.321, 23.151], [8.205, 6.708, 18.098], [6.852, 5.037, 18.278], [5.661, 1.668, 19.88], [4.2, 6.96, 19.371], [3.073, 6.821, 23.154], [5.739, 8.576, 22.053], [9.742, 10.267, 19.424], [3.142, 8.759, 19.164], [8.065, 3.217, 17.839], [1.656, 8.392, 17.828], [6.265, 9.859, 15.858], [8.836, 7.812, 13.993], [10.477, 1.635, 19.903], [7.704, 0.618, 15.229], [8.192, 4.946, 19.767], [6.231, 1.908, 14.278], [3.196, 9.789, 14.653], [4.369, 10.381, 19.365], [10.086, 1.966, 15.879], [6.563, 1.614, 17.914], [2.774, 1.316, 15.111], [0.166, 6.934, 17.566], [6.285, 4.9, 14.729], [7.623, 3.418, 14.56], [2.436, 8.731, 16.164], [1.596, 2.555, 13.899], [5.661, 6.824, 17.99], [5.508, 3.464, 17.848], [9.0, 6.918, 16.152], [10.144, 5.302, 15.611]]}, "run_times": ["melt and quench of 2 cells with the learned potential PET-MAD, 64 runs (164 atoms): 2,433 to 5,319 s each on 4 vCPUs (AMD EPYC, Intel Xeon).", "r²SCAN relaxation, 126 runs (164 atoms): 102 to 1,076 s each on 16 vCPUs (AMD EPYC, Intel Xeon).", "HSE06 single point, 4 runs (164 atoms): 652 to 1,494 s each on 16 vCPUs (AMD EPYC, Intel Xeon)."]}